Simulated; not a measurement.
{"formula": "Fe3VSe4", "space_group": "P-4", "property": "band gap and magnetic moments under pressure", "method": {"name": "r²SCAN, from cells of slightly less and more volume with the shape and atoms relaxed, at 0 K", "program": "dft", "known_error": "In our tests of r²SCAN on nine mostly stiff crystals without moments, the gap's dE/d ln V was on average 1.0 eV from the measured one and its dE/dP 7 meV per GPa, though a soft crystal's error per GPa can be many times that, and those tests say nothing of a magnet's slopes."}, "notes": ["The remaining notes are on the crystal's structure and ground state.", "r²SCAN's large moments can open a gap in a chalcogenide or pnictide of Fe, Co or Ni that is really a metal, as FeSe is, though a real gap may also be over twice as wide.", "r²SCAN can choose the wrong magnetic order, or give one to a crystal that really has none.", "r²SCAN puts the magnetic metals Cr, Fe and Co too low in energy beside many of their compounds, so this crystal's energy above the hull may be too high."], "caution": "The crystal's structure or ground state is in some doubt; see the notes after the results.", "values": {"gap_slope_with_pressure_meV_per_GPa": -42.0, "gap_slope_with_log_volume_eV": 1.47, "least_direct_gap_slope_with_log_volume_eV": 1.18, "log_moment_slope_with_log_volume": 0.19, "hydrostatic_bulk_modulus_GPa": 35.0}, "structure": {"cell": {"a": 5.622, "c": 5.529}, "sites": [["Fe", "1a", 0, 0, 0], ["Fe", "2g", 0, 0.5, 0.4799], ["V", "1b", 0, 0, 0.5], ["Se", "4h", 0.2412, 0.2599, 0.7491]], "relaxed_in": "r²SCAN", "starting_structure": "a calculated one from the Alexandria database"}, "ground_state": {"method": "r²SCAN", "program": "dft", "energy_above_hull_meV_per_atom": 70, "band_gap_eV": 0.71, "magnetic_order": "antiferromagnetic"}, "notes_on_the_results": {"notes": ["With 2% less and more volume (steps of 0.02 in ln V), and the shape and atoms relaxed, in the same magnetic order, the pressure changes by +0.73 and −0.67 GPa, which is a bulk modulus of 35.0 GPa. Each 1% of volume changes a by 0.31% and c by 0.39%.", "The r²SCAN gap changes by −30 meV when squeezed and by +29 meV when stretched, so dE/d ln V is 1.47 eV and dE/dP is −42.0 meV per GPa.", "The least direct gap changes by −24 meV when squeezed and by +23 meV when stretched, so its dE/d ln V is 1.18 eV and its dE/dP is −33.6 meV per GPa.", "The integral of the spin density's size, which is 1.31 μB per atom, changes by −0.38% when squeezed and by +0.36% when stretched, so d ln m/d ln V is 0.19.", "The remaining notes are on the crystal's structure and ground state.", "The crystal's relaxation began in space group P-43m with 8 atoms in the primitive cell, and didn't keep that symmetry.", "Against the structure on which the magnetic orders were first compared, the lowest one's relaxation strains the crystal by up to 1.7% and shifts atoms by up to 0.11 Å."]}, "run_times": {"this_property": ["r²SCAN relaxation in a fixed cell, 5 runs (16 atoms, 128 k-points, spin-polarised): from 26 s (2 steps) to 77 s (4 steps) on 16 vCPUs (AMD EPYC), summing to 4.3 min.", "r²SCAN single point with band energies, 3 runs (16 atoms, 128 k-points, spin-polarised): from 26 s (bands at 16 k-points) to 43 s (bands at 52 k-points) on 16 vCPUs (AMD EPYC), summing to 1.8 min.", "Together these used 98 vCPU-minutes."]}}